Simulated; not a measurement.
{"formula": "BaAg4F12", "space_group": "Im-3m", "property": "magnetic ground state among collinear orders", "method": {"name": "r²SCAN", "program": "dft", "known_error": "On oxides and halides that come out as metals without a U in our tests, it told rightly whether a magnet has a net moment or is an antiferromagnet in 25 of 44, and gave moments to 32 of 38 that have no magnetic order. Its competing phases and elements may have used any of our builds. Put on one zero, their energies agreed within 0.13 meV per atom in nine of ten, but about one magnetic run in fifty ended in another state."}, "caution": "Some of these results are doubtful; see the notes after them.", "values": {"magnetic_order": "none", "kind_of_order_is_decided_in_this_method": true, "net_moment_μB_per_formula_unit": 0.0}, "structure": {"cell": {"a": 8.399}, "sites": [["Ag", "8c", 0.25, 0.25, 0.25], ["Ba", "2a", 0, 0, 0], ["F", "24h", 0, 0.2365, 0.2365]], "relaxed_in": "r²SCAN", "starting_structure": "a calculated one from the Open Quantum Materials Database"}, "ground_state": {"method": "r²SCAN", "program": "dft", "energy_above_hull_meV_per_atom": 32}, "notes_on_the_results": {"notes": ["No lower state came from starting with parallel or opposed spins. The first, coarse run had moments, which died in the relaxation.", "By the formula's charges, there are holes on its Ag or its anions, which r²SCAN may spread too far. So the real crystal may have moments or a gap, as most other salts with such holes do in our calculations."]}}